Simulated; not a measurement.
{"reaction": "Si(NMe2)3(NEt2) → Si(NMe2)3 + NEt2", "what": "Loss of NEt2 from (diethylamino)tris(dimethylamino)silane as a radical, in the gas", "ligands": {"NMe2": "dimethylamido", "NEt2": "diethylamido"}, "about": "Each species is calculated as one uncharged molecule in vacuum, in its lowest form found, whatever its form in a real solid, liquid or vapour. Molecules are chosen to fill series, and some have never been made.", "series": ["Loss of NEt2 from M(NMe2)3(NEt2) as a radical, in the gas", "Loss of X from Si(NMe2)3X as a radical, in the gas", "Loss of NEt2 from Si(NEt2)Z3 as a radical, in the gas"], "method": {"program": "The DFT code, in Gaussian basis sets, with all electrons and scalar relativity (X2C).", "structures": "Shapes, conformers and spins were searched with the learned potential OrbMol-v2. The lowest few of each spin were then relaxed in PBE0-D3(BJ), which also gave the harmonic vibrations. That used x2c-TZVPPall on C and H, and the energies' basis on other atoms.", "energies": "Single points on those structures, each with a search for lower electronic states, in x2c-TZVPPall (quadruple zeta from K on) with added diffuse functions, and with no counterpoise correction. Open shells are unrestricted, and so is a singlet where that lowers it. Each species has the spin that is lowest in ωB97M-V, which is the main method. ωB97M(2) is a double hybrid.", "CCSD(T)": "On restricted Hartree–Fock orbitals, in x2c-TZVPPall, plus MP2's change on going to x2c-QZVPPall with added diffuse functions. Hf to Hg instead have cc-pwCVTZ-PP and cc-pwCVQZ-PP, with core potentials. The valence is correlated, with any shells just under it, and the rest is frozen. It isn't extrapolated to a complete basis.", "thermal_terms": "An ideal gas at 1 bar, of rigid rotors with PBE0-D3(BJ)'s unscaled harmonic vibrations. The entropy of modes under about 100 cm⁻¹ is damped by Grimme's formula. Only one conformer counts, so entropies and free energies of floppy molecules are rough. All the methods share these terms, and the spin–orbit shift.", "charges_and_bond_orders": "Intrinsic charges and spin populations come from the DFT code's own form of intrinsic atomic orbitals, and bond orders are Wiberg–Mayer indices in similar orbitals.", "spin_orbit_coupling": "Only degenerate radicals' first-order lowering is counted, from their PBE0 orbitals, or for a free atom from the DFT code's built-in PBE atom."}, "check_against_measurements": "This reaction counts as unchecked, as the check had too few cases like it. On 36 measured main-group bond enthalpies (nearly all to H, halogens or alkyls, and none of them to Ga or In), ωB97M-V is off by a mean of 10 kJ/mol (3.1%), and passes the marks that were set beforehand.", "check_of_the_search": "Of 139 random reactions that were searched again, with 2.5 times the effort and other random starts, 0 of 263 species and 2 of 32 saddles came out over 4 kJ/mol lower. The largest fall in a barrier was 41 kJ/mol (13%). The reaction enthalpies moved by a mean of 0.1 kJ/mol (0.04%). That leaves out 1 whose repeat hadn't ended.", "products_less_reactants": {"enthalpy_at_298_K_kJ_per_mol": {"ωB97M-V": 418.6, "PBE0-D3(BJ)": 385.6, "r²SCAN-D4": 367.1, "ωB97M(2)": 416.0, "CCSD(T)": 414.2}, "agreement": "The 5 values agree on its sign. They span 52 kJ/mol, or 12% of ωB97M-V's.", "its_parts_kJ_per_mol": {"ωB97M-V electronic energy": 434.4, "spin–orbit shift": 0.0, "PBE0-D3(BJ) zero-point energy": -20.0, "heating to 298 K": 4.2}, "PBE0-D3(BJ)_entropy_at_298_K_J_per_mol_K": 228, "ωB97M-V_Gibbs_energy_at_1_bar_kJ_per_mol": {"298 K": 351, "500 K": 305, "700 K": 260}, "D3(BJ)_dispersion's_part_of_PBE0's_value_kJ_per_mol": 36.6}, "the_broken_bond_in_PBE0-D3(BJ)": {"ligand": "NEt2", "distances_Å": {"Si–N": 1.725}, "bond_order": 0.82, "relaxed_force_constant_N_per_m": 406, "ligand's_intrinsic_charge_e": -0.37, "ligand's_Bader_charge_e": -0.78, "electronic_energy_to_part_the_unrelaxed_fragments_kJ_per_mol": 426, "their_relaxation_afterwards_kJ_per_mol": {"the rest": -7, "the ligand": -17}}, "ceilings_on_the_rate": {"method": "A rough ceiling, as no path was searched: the equilibrium constant, times the rate at which the two products would rejoin if every collision of hard spheres 5 Å across did so, and at most kT/h. A barrier to rejoining, a change of spin or the need to line up makes the real rate lower, perhaps by powers of ten. It's the forward rate alone, in the high-pressure limit, so a small molecule at a reactor's pressure can be far slower, and a surface far faster. The rates aren't checked against measurements, and an error of 10 kJ/mol changes one 8-fold at 300 °C. The methods share their entropies, whose error can be tenfold too, and isn't in the spread.", "200 °C": {"log10_of_the_rate_per_s": {"ωB97M-V": -24.6, "PBE0-D3(BJ)": -20.9, "r²SCAN-D4": -18.9, "ωB97M(2)": -24.3, "CCSD(T)": -24.1}, "spread_across_methods_in_powers_of_ten": 5.7, "in_ωB97M-V": {"set_by": "the products' parting", "ΔH_kJ_per_mol": 418, "log10_of_the_prefactor_of_exp(−ΔH/RT)_per_s": 21.5}}, "300 °C": {"log10_of_the_rate_per_s": {"ωB97M-V": -16.6, "PBE0-D3(BJ)": -13.6, "r²SCAN-D4": -11.9, "ωB97M(2)": -16.3, "CCSD(T)": -16.2}, "spread_across_methods_in_powers_of_ten": 4.7, "in_ωB97M-V": {"set_by": "the products' parting", "ΔH_kJ_per_mol": 417, "log10_of_the_prefactor_of_exp(−ΔH/RT)_per_s": 21.4}}, "400 °C": {"log10_of_the_rate_per_s": {"ωB97M-V": -11.0, "PBE0-D3(BJ)": -8.4, "r²SCAN-D4": -7.0, "ωB97M(2)": -10.8, "CCSD(T)": -10.6}, "spread_across_methods_in_powers_of_ten": 4.0, "in_ωB97M-V": {"set_by": "the products' parting", "ΔH_kJ_per_mol": 416, "log10_of_the_prefactor_of_exp(−ΔH/RT)_per_s": 21.3}}}, "species": [{"species": "Si(NMe2)3(NEt2)", "name": "(diethylamino)tris(dimethylamino)silane", "formula": "C10H28N4Si", "spin": "singlet", "starts_relaxed": {"by the learned potential": 56, "by DFT, until clearly higher": 2}, "in_PBE0-D3(BJ)": {"bonds_to_the_centre": [{"ligand": "NMe2", "count": 3, "distances_Å": {"Si–N": 1.722}, "bond_order": 0.81, "relaxed_force_constant_N_per_m": 410, "ligand's_intrinsic_charge_e": -0.37}, {"ligand": "NEt2", "count": 1, "distances_Å": {"Si–N": 1.725}, "bond_order": 0.82, "relaxed_force_constant_N_per_m": 406, "ligand's_intrinsic_charge_e": -0.37}], "angles_degrees": {"N–Si–N": [104, 105, 111, 112]}, "centre's_charge_e": {"intrinsic": 1.48, "Bader": 3.15}, "dipole_moment_D": 0.12, "highest_filled_level_eV": -5.83, "orbital_gap_eV": 5.58, "zero_point_energy_kJ_per_mol": 1022.6, "entropy_at_298_K_J_per_mol_K": 619, "strongest_harmonic_infrared_bands_[cm⁻¹,km/mol]": [[1023, 373], [1250, 145], [1328, 132], [2971, 602], [3006, 306]], "atoms_Å": "Si 0.000 0.000 0.000; C 1.012 -2.079 -1.532; N -0.016 -1.595 -0.648; C -0.863 -2.646 -0.148; H 1.595 -1.252 -1.936; H 0.577 -2.624 -2.380; H 1.706 -2.767 -1.026; H -1.603 -2.242 0.542; H -1.398 -3.148 -0.966; H -0.292 -3.421 0.384; C 1.172 -1.059 2.279; N 0.940 0.085 1.438; C 1.377 1.319 2.034; H 0.599 -1.011 3.216; H 2.234 -1.136 2.551; H 0.895 -1.977 1.762; H 0.901 1.496 3.010; H 1.134 2.161 1.386; H 2.463 1.321 2.201; C -2.713 0.044 -0.636; N -1.658 0.357 0.293; C -2.084 1.230 1.355; H -3.541 -0.475 -0.134; H -3.135 0.945 -1.105; H -2.342 -0.604 -1.430; H -2.389 2.221 0.986; H -2.943 0.804 1.889; H -1.282 1.372 2.078; C 2.690 2.668 -1.181; C 2.152 1.246 -1.249; N 0.716 1.141 -1.077; C -0.088 1.754 -2.117; C -0.103 0.994 -3.437; H 2.414 3.147 -0.240; H 2.317 3.288 -1.997; H 3.780 2.659 -1.252; H 2.473 0.800 -2.202; H 2.623 0.650 -0.464; H -1.109 1.847 -1.744; H 0.257 2.779 -2.292; H -0.505 -0.011 -3.297; H 0.900 0.897 -3.858; H -0.721 1.511 -4.174"}}, {"species": "Si(NMe2)3", "name": "tris(dimethylamido)silicon", "formula": "C6H18N3Si", "spin": "doublet", "⟨S²⟩_in_ωB97M-V": 0.752, "starts_relaxed": {"by the learned potential": 32, "by DFT, until clearly higher": 1}, "in_PBE0-D3(BJ)": {"bonds_to_the_centre": [{"ligand": "NMe2", "count": 3, "distances_Å": {"Si–N": 1.728}, "bond_order": 0.89, "relaxed_force_constant_N_per_m": 370, "ligand's_intrinsic_charge_e": -0.33}], "angles_degrees": {"N–Si–N": [108, 110]}, "centre's_charge_e": {"intrinsic": 1.02, "Bader": 2.32}, "centre's_intrinsic_spin_population": 0.68, "dipole_moment_D": 0.96, "highest_filled_level_eV": -4.45, "orbital_gap_eV": 3.3, "zero_point_energy_kJ_per_mol": 650.1, "entropy_at_298_K_J_per_mol_K": 510, "strongest_harmonic_infrared_bands_[cm⁻¹,km/mol]": [[1016, 439], [1243, 182], [1325, 171], [2982, 630], [3016, 274]], "atoms_Å": "Si 0.000 0.000 0.000; C -2.294 -1.256 -1.024; N -1.234 -1.208 -0.052; C -1.082 -2.426 0.703; H -3.261 -1.434 -0.537; H -2.355 -0.309 -1.560; H -2.146 -2.060 -1.758; H -0.238 -2.343 1.391; H -0.901 -3.293 0.054; H -1.980 -2.638 1.297; C 0.064 0.941 -2.590; N -0.280 1.191 -1.214; C -0.769 2.521 -0.964; H -0.813 1.019 -3.247; H 0.477 -0.064 -2.700; H 0.816 1.653 -2.955; H -0.973 2.652 0.098; H -1.700 2.715 -1.516; H -0.042 3.284 -1.272; C 1.098 1.516 2.009; N -0.021 0.727 1.562; C -1.047 0.552 2.556; H 1.855 1.578 1.225; H 1.572 1.080 2.899; H 0.791 2.539 2.265; H -0.662 0.051 3.454; H -1.862 -0.047 2.151; H -1.459 1.520 2.874"}}, {"species": "NEt2", "name": "diethylaminyl radical", "formula": "C4H10N", "smiles": "CC[N]CC", "spin": "doublet", "⟨S²⟩_in_ωB97M-V": 0.754}], "run_times": ["search over shapes, conformers and spins, with the learned potential OrbMol-v2, 3 runs (15 to 43 atoms): 29 to 670 s each on 4 vCPUs (AMD EPYC).", "PBE0-D3(BJ) relaxations and vibrations, in the DFT code, 2 runs (28 to 43 atoms): 95 to 423 s each on 16 vCPUs (AMD EPYC).", "single points in four functionals, with PBE0's charges and bond orders, in the DFT code, 2 runs (28 to 43 atoms): 55 to 304 s each on 16 vCPUs (AMD EPYC).", "PBE0-D3(BJ) relaxations and vibrations, in the DFT code (15 atoms): 48 s on 4 vCPUs (AMD EPYC).", "single points in four functionals, with PBE0's charges and bond orders, in the DFT code (15 atoms): 64 s on 4 vCPUs (AMD EPYC).", "CCSD(T) in a triple-zeta basis, and MP2 in a quadruple-zeta one, in the DFT code, 2 runs (28 to 43 atoms): 60 to 127 s each on one H200.", "CCSD(T) in a triple-zeta basis, and MP2 in a quadruple-zeta one, in the DFT code (15 atoms): 129 s on 16 vCPUs (AMD EPYC).", "PBE0-D3(BJ) single points of the two unrelaxed fragments, in the DFT code (28 atoms): 10 s on 16 vCPUs (AMD EPYC)."]}